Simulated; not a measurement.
{"material": "I4₁/amd ZrSiO₄(110) on Fm-3m TaN(100)", "what": "A dielectric film's permittivity, and the inverse capacitance of its ideal interface, calculated in r²SCAN+rVV10", "check_against_measurements": "The interface capacitance from this method failed its check against measurements, so it is only an ideal, abrupt interface's and shouldn't be taken for a real device's. On six measured capacitors it did worse than guessing, being about 60 m²/F too low for two of amorphous Al₂O₃, for which sapphire stood in, and from 7 too low to 9 too high for the others. The permittivities were far better than guessing, but also missed the bars that were set beforehand: the static one through a few crystals with soft modes, and the electronic one narrowly.", "cell": {"method": "Both lattices are from r²SCAN+rVV10 in VASP, and the electrode is strained to fit the film. This is the pair's smallest fit, whose faces needn't be those that would grow. The learned potential PET-MAD, with D3's dispersion, relaxed 32 placings and chose the endings and how the two lie. r²SCAN+rVV10 in our DFT code then relaxed the stack to 0.01 eV/Å, within any symmetry that it nearly had, and with the electrode's last 3 Å held where that potential left it. The DFT runs have no spin. It wasn't searched for unstable modes, and nothing tests whether the two would react.", "film": {"bulk_lattice_lengths_A": [6.605, 6.605, 5.99], "atoms": 120, "thickness_between_outer_atoms_A": 22.9, "plane_at_the_interface_before_relaxing": "4 O"}, "electrode": {"bulk_lattice_lengths_A": [4.389, 4.389, 4.389], "atoms": 60, "thickness_between_outer_atoms_A": 10.2, "plane_at_the_interface_before_relaxing": "6 Ta and 6 N", "strain_in_the_plane": "+0.3% and −3.5%"}, "shortest_distance_across": "2.08 Å, from the electrode's N to the film's Zr"}, "definitions": "The permittivity is along the film's normal. For a film of thickness t, 1/C per area is t/(ε ε₀) plus this one interface's inverse capacitance, and a capacitor's other interface adds its own. t counts from where the film would begin if all its atoms had the density of its middle, and each Å by which that plane is moved into the film adds 11.29/ε m²/F. A negative value only means that the film acts thinner than t. The added oxide thickness is the same quantity in Å of SiO₂. The electrode's imperfect screening is included. A small part of that, the Fermi level's rise within its bands, was worked out from its levels outside the program. Here t counts from 0.89 Å above the electrode's highest atom. Our DFT code's own output counts t from the input's dielectric_boundary, midway between the two sides, and lacks that small part, so it prints another value.", "with_relaxed_ions": {"method": "r²SCAN+rVV10, on 5×3 k-points with 0.15 eV of Gaussian smearing. A charged sheet over the film draws in 3×10¹² electrons per cm², and the values come from a straight line through the potential's change in the film. The ions relax in its field, at 0 K, with the film free along its normal and in shear but clamped in its plane. Constant forces cancel those that the first relaxation left.", "program": "Our DFT code (PAW, 500 eV)", "known_error": "The permittivity was a median of 4% from measurements at room temperature, on 39 crystals, but four of the five measured above 30 came out 18 to 110% too high. The inverse capacitance failed its check, and in trials on about 40 stacks a thicker film, a tighter relaxation or an electrode's finer k-mesh moved it by up to 0.8 m²/F, but for one that then fell into another structure.", "errors_from_the_lines_bend_and_any_leak_alone": {"permittivity": 0.01, "inverse_capacitance_m2_per_F": 0.01}, "static_permittivity": 12.5, "inverse_interface_capacitance_m2_per_F": -1.2, "added_oxide_thickness_A": -0.4}, "with_frozen_ions": {"method": "r²SCAN+rVV10, on 5×3 k-points with 0.15 eV of Gaussian smearing. A charged sheet over the film draws in 3×10¹² electrons per cm², and the values come from a straight line through the potential's change in the film. The ions are frozen.", "program": "Our DFT code (PAW, 500 eV)", "known_error": "The permittivity was 5% too high on average, against 36 measured crystals. This inverse capacitance wasn't compared with measurements. A k-mesh twice as fine moved it by up to 0.3 m²/F on ten electrodes. VASP repeated it within 0.5 on five of the six stacks that had a value in both codes.", "errors_from_the_lines_bend_and_any_leak_alone": {"permittivity": 0.01, "inverse_capacitance_m2_per_F": 0.1}, "electronic_permittivity": 3.83, "inverse_interface_capacitance_m2_per_F": -3.0, "added_oxide_thickness_A": -1.0}, "bulk_crystal": {"method": "The dielectric response of the film's bulk crystal in r²SCAN+rVV10, along the film's normal, at 0 K and in a fixed cell", "program": "our DFT code", "known_error": "Against measurements, the electronic value was 5% too high on average (41 crystals). The static one was a median of 5% off (43), but up to 60% too high where a mode is soft, and over three times too high in rutile.", "pressure_at_this_lattice_GPa": -0.2, "static_permittivity": 12.5, "electronic_permittivity": 3.83}, "structure": {"about": "As relaxed above. The first 120 atoms are the film's.", "cell_in_the_plane_A": [[3.233, 5.042], [-7.864, 5.042]], "symbols": "O O Zr Si O O O O Zr Si O O O O Zr Si O O O O Zr Si O O O O Zr Si O O O O Zr Si O O O O Zr Si O O O O Zr Si O O O O Zr Si O O O O Zr Si O O O O Zr Si O O O O Zr Si O O O O Zr Si O O O O Zr Si O O O O Zr Si O O O O Zr Si O O O O Zr Si O O O O Zr Si O O O O Zr Si O O O O Zr Si O O Ta N Ta N Ta N Ta N Ta N Ta N Ta N Ta N Ta N Ta N Ta N Ta N Ta N Ta N Ta N Ta N Ta N Ta N Ta N Ta N Ta N Ta N Ta N Ta N Ta N Ta N Ta N Ta N Ta N Ta N", "positions_A": "0.27 3.62 40.23; -4.91 6.48 40.23; -1.16 2.53 39.21; 0.45 5.05 39.44; -0.89 4.75 38.49; -3.75 5.35 38.49; -4.93 7.99 37.80; 0.29 2.10 37.80; -2.32 5.05 36.97; 1.61 2.53 36.95; 1.47 3.89 36.09; -6.11 6.21 36.09; -3.34 6.20 35.50; -1.30 3.89 35.50; 0.45 5.05 34.63; -1.16 2.53 34.63; -4.78 7.13 33.77; 0.14 2.96 33.77; -6.57 5.49 33.15; 1.92 4.61 33.15; 1.61 2.53 32.29; -2.32 5.05 32.29; -0.15 1.37 31.43; -4.49 8.72 31.43; 0.60 3.68 30.82; -5.24 6.42 30.82; -1.16 2.53 29.96; 0.45 5.05 29.96; -0.85 4.61 29.10; -3.79 5.49 29.10; -4.95 8.01 28.49; 0.31 2.09 28.49; -2.32 5.05 27.62; 1.61 2.53 27.63; 1.47 3.89 26.76; -6.11 6.20 26.76; -3.34 6.20 26.15; -1.31 3.89 26.15; -5.10 5.05 25.29; -1.16 2.53 25.29; -4.79 7.13 24.43; 0.14 2.97 24.43; -6.57 5.49 23.81; 1.93 4.61 23.81; 1.61 2.53 22.95; -2.32 5.05 22.97; -0.16 1.37 22.08; -4.48 8.72 22.08; 0.61 3.70 21.49; -5.25 6.40 21.49; -1.18 2.55 20.62; 0.45 5.06 20.62; -0.84 4.58 19.76; -3.80 5.52 19.76; -4.94 7.96 19.15; 0.30 2.14 19.15; 3.23 5.05 18.35; -6.25 7.57 18.28; 1.67 3.88 17.34; -6.31 6.22 17.34; -5.28 3.62 40.23; 0.64 6.48 40.23; -3.48 7.57 39.21; -5.09 5.05 39.44; -6.44 4.75 38.49; 1.80 5.35 38.49; -2.61 2.95 37.80; -2.03 7.15 37.80; -0.01 0.01 36.97; -0.70 7.57 36.95; -4.08 3.89 36.09; -0.56 6.21 36.09; -1.02 1.16 35.50; -3.62 8.94 35.50; -5.10 5.05 34.63; -3.48 7.57 34.63; -2.47 2.09 33.77; -2.18 8.01 33.77; -1.02 5.49 33.15; -3.62 4.61 33.15; -0.70 7.57 32.29; -4.64 10.09 32.29; -2.47 6.42 31.43; -2.18 3.68 31.43; -4.95 3.68 30.82; 0.31 6.42 30.82; -3.48 7.57 29.96; -5.09 5.05 29.96; -6.40 4.61 29.10; 1.76 5.49 29.10; -2.63 2.97 28.48; -2.01 7.13 28.48; -4.64 10.09 27.63; -0.70 7.57 27.62; -4.08 3.90 26.76; -0.56 6.20 26.76; -1.01 1.16 26.15; -3.63 8.94 26.15; 0.46 5.05 25.29; -3.48 7.57 25.29; -2.46 2.09 24.43; -2.18 8.01 24.43; -1.02 5.49 23.82; -3.63 4.61 23.82; -0.70 7.57 22.96; -4.64 10.09 22.94; -2.47 6.41 22.11; -2.17 3.68 22.11; -4.94 3.67 21.47; 0.30 6.43 21.47; -3.46 7.55 20.62; -5.09 5.04 20.62; -6.37 4.58 19.72; 1.72 5.52 19.72; -2.65 3.00 19.12; -1.99 7.09 19.12; -2.32 5.05 18.31; -0.70 7.57 18.23; -4.24 3.92 17.44; -0.40 6.18 17.44; -0.20 5.47 6.36; -1.32 0.85 6.00; -1.32 0.85 8.29; -0.20 5.47 8.53; -0.21 5.45 10.93; -1.33 0.86 10.50; 1.89 5.89 12.95; -0.21 5.49 13.21; -0.38 5.46 15.39; -1.43 0.90 15.11; 2.42 3.79 6.36; -6.56 4.21 6.00; -6.56 4.21 8.29; 2.42 3.79 8.53; 2.42 3.79 10.93; -6.55 4.20 10.50; -6.53 4.21 12.95; -5.43 8.83 13.24; 2.50 3.91 15.42; -3.21 9.20 15.11; -2.82 7.15 6.36; -3.94 2.53 6.00; -3.94 2.53 8.29; -2.82 7.15 8.53; -2.83 7.12 10.91; -0.70 7.57 10.50; -3.94 2.53 12.83; -2.82 7.16 13.15; -2.80 7.01 15.24; -3.94 2.53 15.06; -1.82 2.95 6.36; 0.30 3.37 6.00; 0.30 3.37 8.29; -1.82 2.95 8.53; -1.81 2.97 10.91; 0.31 3.36 10.47; 0.31 3.38 12.91; -1.82 2.94 13.15; -1.84 3.09 15.24; 0.30 3.37 15.10; 0.80 1.27 6.36; -4.94 6.73 6.00; -4.94 6.73 8.29; 0.80 1.27 8.53; 0.80 1.27 10.93; -4.96 6.74 10.47; -4.95 6.72 12.91; 0.79 1.27 13.24; -7.14 6.18 15.42; -4.94 6.73 15.10; -4.44 4.63 6.36; -2.32 5.05 6.00; -2.32 5.05 8.29; -4.44 4.63 8.53; -4.43 4.64 10.93; -2.32 5.05 10.41; -2.32 5.05 13.26; -4.44 4.61 13.21; -4.26 4.64 15.39; -2.32 5.05 16.22"}, "run_times": ["structure search with the learned potential PET-MAD and D3 (180 atoms): 669 s on 16 vCPUs (AMD EPYC).", "r²SCAN+rVV10 relaxation of the stack in our DFT code (180 atoms): 750 s on 16 vCPUs (AMD EPYC).", "r²SCAN+rVV10 gating of the stack with frozen ions in our DFT code (180 atoms): 999 s on 16 vCPUs (AMD EPYC).", "r²SCAN+rVV10 gating of the stack with relaxed ions in our DFT code (180 atoms): 1,485 s on 32 vCPUs (AMD EPYC).", "r²SCAN+rVV10 dielectric response of the bulk crystal in our DFT code (12 atoms): 70 s on 16 vCPUs (Intel Xeon)."]}